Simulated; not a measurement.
{"film": "amorphous In–Ga–Zn oxide (In:Ga:Zn = 5:1:3)", "defect": "an oxygen vacancy", "method": "Plane-wave PAW DFT in VASP 6.6.1, with the potentials In_d, Ga_d_GW, Zn, O and H, at 450 eV, in a periodic amorphous cell of about 72 metal atoms, made self-consistent at the one k-point (¼, ¼, ¼). Each run begins with a rough one in PBEsol, which in a charged cell gives a BRMIX warning, as it starts from neutral atoms. Every run is a single point at a structure that r²SCAN relaxed in our DFT code, in a cell that a learned potential had quenched. A defect's structure is a minimum from a search about one site. It needn't be the lowest there, nor its charge the stable one. The cell has one defect for about 100 O, and a uniform background cancels any charge. Its O are matched to the perfect film's by the least movement, which also names any vacant site, and a distance from the defect is from the nearest of that site and its H. The O K edge is the absorption of X-rays by one O's 1s electron, in the dipole approximation, as the mean of three polarisations. The cell is made self-consistent, without spin, with a whole 1s electron or half of one taken from that O and from the cell, in the meta-GGA r²SCAN or LAK. With that density held, the empty levels are found at four special k-points. A line's energy is its level, plus the cost in total energy of the whole hole in the same functional, plus one constant for each method, which puts crystalline ZnO's highest peak at 537.6 eV, the median of seven published spectra, which span 1.1 eV. Lines are Gaussians, 1 eV wide at half height, and there are no vibrations or excitations of a second electron. Everything is for 528 to 548 eV. The edge is where the cross-section first reaches 0.25 Mb, the mean energy is weighted by it, and a peak is a maximum that stands out by 3% of the highest. An initial-state shift is the depth of r²SCAN's 1s level with no hole, less the mean in the perfect cell. For that, the levels of the half of the atoms that lie furthest from the defect are aligned with the perfect cell's. The O is the hydroxyl's, or at a vacancy the one within 4 Å whose level the vacancy changes most, up or down. It's compared with the O at the same site of the perfect film. A film's spectrum would be the mean over all its O. The initial-state shifts aren't corrected for the charged defect's periodic images or background. In, Ga and Zn count as bonded to O within 2.65, 2.35 and 2.5 Å, and to H within 2.45, 2.2 and 2.25, and H to O within 1.3.", "film's_making": "The film is modelled by 6 cubic, periodic and stoichiometric cells of 168 atoms, with no surface and no hydrogen of their own. A learned potential cooled each from a melt, at 10 K/ps from 1,900 to 700 K, at no pressure. 2 more of this film's cells were dropped for beginning to crystallise. r²SCAN relaxed the cells to zero pressure, though a cube keeps a shear stress of about 1 GPa, and aged them: it put a vacancy (neutral, and +2) or a proton at each O, or a hydride beside each metal atom, relaxed, undid that and relaxed again, and kept any form that was over 0.04 eV lower with no O–O or metal–metal bond. A wider search can still find lower ones. A sputtered or ALD film isn't made so, and its structure may differ.", "known_errors": "At three sites in r²SCAN with a whole hole, a 3×3×3 mesh in place of the four k-points changed the cross-section by 1% on average, and moved the edge and peaks by at most 0.1 eV, though a faint peak can come or go. No larger cell was tried, and no second code has repeated a spectrum.", "lab_check": "Six measured peaks of crystalline β-Ga₂O₃, In₂O₃ and Mg(OH)₂ were compared with our nearest ones. On the scale that we had fixed beforehand, from the highest peaks of ZnO and MgO, r²SCAN's with a whole hole were 1.0 eV off on average, or 30% of the peaks' spacing, which misses our bar of 15%. That matched different peaks of MgO, so after seeing the spectra we set the scale here on ZnO alone. On it the miss is 0.5 eV (15%) with a whole hole in either functional, which is no fresh test. Half a hole does as well on the oxides, but gives no separate first peak in the hydroxide. The heights weren't checked, and we found no measured spectrum of a film like these or of a defect.", "series": "O K edges: oxygen vacancies in amorphous In–Ga–Zn oxide (In:Ga:Zn = 5:1:3)", "cell": {"name": "cell 3, site 114", "atoms_with_no_defect": "In40 Ga8 Zn24 O96", "side_Å": 12.96, "film's_density_g/cm³": 6.31}, "charge": "+2", "metals_about_the_vacant_site_in_the_perfect_film": "In3", "atoms_within_4_Å_of_the_defect_or_described_below,_by_their_numbers_in_this_cell,_xyz_in_Å": "the vacant site: 0.00 0.00 0.00; In 7: 2.05 0.34 0.43; O 154: 1.39 0.74 -1.53; In 26: -0.35 -0.17 -2.38; O 141: 0.79 0.01 2.30; In 11: -1.26 -0.26 2.10; O 78: -1.94 -1.52 0.65; O 107: -1.30 1.81 1.43; O 132: -1.84 1.25 -1.78; O 103: 2.34 -1.77 0.70; Ga 47: -2.28 2.11 -0.16; O 101: 0.87 -1.88 -2.46; O 81: 2.07 2.21 1.38; Zn 57: 0.33 3.21 1.43; In 29: 2.10 -2.84 -1.10; O 123: -0.76 3.64 -0.19; O 121: -0.36 -2.57 2.73; In 31: 1.62 -1.83 2.95; In 20: -1.08 -3.56 1.02; O 150: -3.76 0.98 0.40", "O": "atom 141", "is": "the most changed O within 4 Å", "neighbours_(and_how_many_O_each_metal_has)": "In at 2.07 Å (5 O), In at 2.12 Å (6 O), In at 2.23 Å (5 O), In at 2.28 Å (5 O)", "from_the_defect_Å": 2.43, "in_the_perfect_film": "In at 2.06 Å (6 O), In at 2.07 Å (5 O), In at 2.08 Å (5 O)", "moved_from_there_Å": 0.68, "initial-state_shift_in_r²SCAN_eV": 0.39, "of_which_the_change_from_the_perfect_film_eV": 0.8, "absorption_in_the_perfect_film": {"cross-section_in_Mb_at_every_0.5_eV_from_528_eV": {"r²SCAN, whole hole": "0.00 0.00 0.00 0.00 0.01 0.03 0.08 0.22 0.43 0.63 0.74 0.72 0.59 0.61 0.82 0.89 0.86 0.88 0.88 0.87 0.80 0.66 0.61 0.64 0.64 0.54 0.44 0.36 0.31 0.28 0.25 0.25 0.26 0.26 0.27 0.26 0.27 0.31 0.31 0.29 0.31", "r²SCAN, half a hole": "0.00 0.00 0.00 0.01 0.03 0.07 0.15 0.27 0.42 0.57 0.70 0.70 0.63 0.68 0.78 0.86 0.95 0.97 1.02 1.13 1.04 0.86 0.82 0.88 0.84 0.73 0.60 0.49 0.42 0.35 0.32 0.32 0.31 0.31 0.30 0.30 0.33 0.34 0.32 0.33 0.35", "LAK, whole hole": "0.00 0.00 0.00 0.00 0.01 0.03 0.09 0.23 0.43 0.61 0.70 0.70 0.60 0.65 0.84 0.87 0.82 0.84 0.86 0.85 0.77 0.64 0.58 0.62 0.62 0.53 0.43 0.35 0.30 0.27 0.24 0.24 0.26 0.25 0.26 0.25 0.27 0.31 0.30 0.29 0.30"}, "peaks_in_eV_(and_Mb)": {"r²SCAN, whole hole": "533.2 (0.75), 535.4 (0.89), 539.7 (0.65)", "r²SCAN, half a hole": "533.2 (0.72), 537.5 (1.13), 539.6 (0.88)", "LAK, whole hole": "533.2 (0.72), 535.3 (0.88), 537.0 (0.86), 539.8 (0.64)"}, "edge_eV": {"r²SCAN, whole hole": 531.59, "r²SCAN, half a hole": 531.42, "LAK, whole hole": 531.57}, "mean_energy_eV": {"r²SCAN, whole hole": 538.14, "r²SCAN, half a hole": 538.36, "LAK, whole hole": 538.12}}, "absorption_with_the_defect": {"cross-section_in_Mb_at_every_0.5_eV_from_528_eV": {"r²SCAN, whole hole": "0.00 0.00 0.00 0.00 0.00 0.02 0.08 0.24 0.56 0.88 0.91 0.82 0.71 0.64 0.69 0.71 0.65 0.61 0.66 0.72 0.67 0.59 0.58 0.58 0.57 0.59 0.57 0.47 0.37 0.32 0.29 0.30 0.33 0.35 0.40 0.46 0.50 0.53 0.54 0.50 0.41", "r²SCAN, half a hole": "0.00 0.00 0.00 0.00 0.02 0.05 0.15 0.33 0.62 0.83 0.91 0.94 0.81 0.72 0.83 0.82 0.70 0.71 0.81 0.85 0.78 0.72 0.70 0.70 0.73 0.76 0.69 0.57 0.46 0.38 0.36 0.37 0.37 0.41 0.47 0.52 0.57 0.62 0.62 0.52 0.43", "LAK, whole hole": "0.00 0.00 0.00 0.00 0.01 0.03 0.11 0.29 0.62 0.85 0.83 0.76 0.70 0.67 0.70 0.67 0.62 0.58 0.62 0.67 0.63 0.56 0.55 0.54 0.53 0.56 0.55 0.46 0.36 0.32 0.29 0.30 0.33 0.35 0.40 0.47 0.50 0.52 0.53 0.48 0.39"}, "peaks_in_eV_(and_Mb)": {"r²SCAN, whole hole": "532.8 (0.93), 535.3 (0.72), 537.5 (0.72), 546.9 (0.54)", "r²SCAN, half a hole": "533.4 (0.94), 535.2 (0.85), 537.4 (0.86), 540.4 (0.76), 546.7 (0.63)", "LAK, whole hole": "532.6 (0.87), 537.5 (0.67), 540.7 (0.57), 546.9 (0.53)"}, "edge_eV": {"r²SCAN, whole hole": 531.52, "r²SCAN, half a hole": 531.32, "LAK, whole hole": 531.42}, "mean_energy_eV": {"r²SCAN, whole hole": 538.74, "r²SCAN, half a hole": 538.78, "LAK, whole hole": 538.72}}, "change_from_the_perfect_film_eV": {"edge": {"r²SCAN, whole hole": -0.07, "r²SCAN, half a hole": -0.1, "LAK, whole hole": -0.15}, "mean energy": {"r²SCAN, whole hole": 0.6, "r²SCAN, half a hole": 0.42, "LAK, whole hole": 0.59}}, "run_times": ["r²SCAN ground state, with core levels and field gradients, in VASP, 2 runs (167 to 168 atoms): 543 to 643 s each on 16 vCPUs (Intel Xeon).", "r²SCAN single point with a core hole, and its absorption at that density, in VASP, 2 runs (167 to 168 atoms): 2,197 to 2,285 s each on 16 vCPUs (Intel Xeon).", "r²SCAN single point with half a core hole, and its absorption at that density, in VASP, 2 runs (167 to 168 atoms): 1,301 to 2,016 s each on 16 vCPUs (AMD EPYC).", "LAK single point with a core hole, and its absorption at that density, in VASP, 2 runs (167 to 168 atoms): 1,925 to 2,856 s each on 16 vCPUs (Intel Xeon).", "LAK ground state, with core levels and field gradients, in VASP, 2 runs (167 to 168 atoms): 601 to 895 s each on 16 vCPUs (AMD EPYC)."]}